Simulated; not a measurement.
{"formula": "Li2O", "space_group": "Pnma", "property": "point defect", "of": {"defect": "Zn on Li's site", "site": ["Li", "4c", 0.141, 0.25, 0.5799]}, "method": {"name": "DD-RSH-CAM supercell at one k-point, with the atoms held where r²SCAN left them after a search in PBEsol, and corrected for its size", "program": "VASP 6.6.1, with our DFT code for the band gap and the permittivities, and pydefect 0.10.1 for the correction", "known_error": "Seventeen donors' levels were 0.19 eV from measured ones on average, but the six deeper than 0.1 eV were 0.4 off and the worst 1.7."}, "notes": ["Each charge's spin was chosen at a k-point that splits degenerate levels, and in PBEsol unless another came close there, so a higher one may be the true one. Only the nearest neighbours are listed, so longer bonds may be left out.", "In our tests on nine oxides of Zn, Cd or main-group metals, DD-RSH-CAM's gap was always wider than the measured one, by 0.7 eV on average. So this gap may be too wide, and levels may lie nearer one edge or both than is given.", "The remaining notes are on the crystal's structure and ground state.", "The gap in r²SCAN is typically 20 to 30% too narrow, by our tests."], "values": {"host_band_gap_eV": 9.72, "stable_charges": [1, -1, -2, -3], "transition_levels": [{"charges": "+1/-1", "above_valence_band_eV": 6.67, "below_conduction_band_eV": 3.05}, {"charges": "-1/-2", "above_valence_band_eV": 6.98, "below_conduction_band_eV": 2.74}, {"charges": "-2/-3", "above_valence_band_eV": 7.48, "below_conduction_band_eV": 2.24}]}, "structure": {"cell": {"a": 5.054, "b": 3.089, "c": 5.813}, "sites": [["Li", "4c", 0.011, 0.25, 0.159], ["Li", "4c", 0.141, 0.25, 0.5799], ["O", "4c", 0.2541, 0.25, 0.9005]], "relaxed_in": "r²SCAN", "starting_structure": "a calculated one from the Materials Cloud three-dimensional crystals database, as copied in the data set Massive Atomic Diversity"}, "ground_state": {"method": "r²SCAN", "program": "our DFT code", "energy_above_hull_meV_per_atom": 89, "magnetic_order": "none"}, "notes_on_the_results": {"notes": ["Charges from +1 to −3 were calculated, in a supercell of 96 atoms whose images lie 9.9 Å apart. There, at one mean-value k-point, away from Γ, VASP relaxed 22 defect structures with PBEsol, and then, with r²SCAN, the best at each charge that the defect held. A relaxation stops, often at its first step in the second functional, once it is predicted to gain under 4 meV more in the first or 8 meV in the second, and that gain is counted. One that runs out of steps may have up to 50 meV left. The size correction (after Kumagai and Oba) uses a static permittivity of 11.6 to 14.8 by axis. Of two sites it is on the one that is lowest at a charge of +1, by 0.11 eV in PBEsol. Its other charges were started only there, and on another site its levels may differ.", "VASP then ran DD-RSH-CAM on five of the defect's structures and on the perfect cell, with the atoms held. Those are the states that were stable in r²SCAN or might become so, and the hybrid hasn't tested any other charge. The valence-band top is the perfect cell's highest level, moved by r²SCAN's step from its k-point to the true top, and the gap of 9.7 eV is DD-RSH-CAM's by our DFT code. DD-RSH-CAM's share of exact exchange falls from 100% at short range to 35% at long range, which is the inverse of the crystal's electronic permittivity, and is half way between at 0.3 Å.", "As the Fermi level rises through the gap, the defect's charge goes from +1 to −1, then −2, then −3. (+1/−1) lies 6.67 eV above the valence-band top and 3.05 eV below the conduction-band bottom. It takes more than one electron at once (negative U), and there the charge 0 lies 0.49 eV higher. (−1/−2) lies 6.98 eV above the valence-band top and 2.74 eV below the conduction-band bottom. (−2/−3) lies 7.48 eV above the valence-band top and 2.24 eV below the conduction-band bottom.", "Counting from the valence-band top, the study from r²SCAN's energies, in HSE06's gap of 7.5 eV, has (+1/−1) at 5.10 eV; (−1/−2) at 5.82 eV; (−2/−3) at 6.17 eV. That puts (+1/−1) 2.39 eV, (−1/−2) 1.67 eV and (−2/−3) 1.32 eV below HSE06's conduction-band bottom.", "At a charge of +1, it has 4 O at 1.94 to 2.00 Å and 5 Li at 2.42 to 2.51 Å, where Li had 4 O at 1.95 Å and 5 Li at 2.30 to 2.33 Å. At a charge of −1, it has 4 O at 2.25 to 2.65 Å and 8 Li at 2.34 to 2.62 Å, where Li had 4 O at 1.95 Å and 8 Li at 2.30 to 2.53 Å, and one O atom has moved 0.8 Å away from the defect's site. At a charge of −2, with one unpaired electron and 42% of the atoms' spin on one Zn and one Li, it has 1 O at 1.94 Å and 5 Li at 2.20 to 2.44 Å, where Li had 4 O at 1.95 Å and 5 Li at 2.30 to 2.33 Å (of which 3 O are now 2.68 to 2.97 Å away), and lies 1.0 Å off the site, and one O atom has moved 0.9 Å away from the defect's site. At a charge of −3, with two unpaired electrons and 31% of the atoms' spin on one Zn, it has 1 O at 1.94 Å and 5 Li at 2.17 to 2.47 Å, where Li had 4 O at 1.95 Å and 5 Li at 2.30 to 2.33 Å (of which 3 O are now 2.97 to 3.13 Å away), and lies 1.2 Å off the site, and one O atom has moved 1.1 Å away from the defect's site.", "The remaining notes are on the crystal's structure and ground state.", "The crystal lies 89 meV per atom above another structure of this formula, a measured one (COD 4121514) in space group Fm-3m."]}, "run_times": {"this_property": ["Our DFT code, r²SCAN DFPT permittivity and Born charges with their ground state (12 atoms, 108 k-points, further k-points of its own for the field's response): 3 s on 16 vCPUs (AMD EPYC).", "Our DFT code, RPA@r²SCAN dielectric matrix at one q-point with its ground state (12 atoms, 4 k-points, 815 empty bands, 150 eV screening cutoff): 10 s on 4 vCPUs (AMD EPYC).", "Our DFT code, DD-RSH-CAM single point (12 atoms, 72 k-points): 14 s on 16 vCPUs (AMD EPYC).", "Our DFT code, r²SCAN single point (12 atoms, 108 k-points): 5 s on 4 vCPUs (AMD EPYC).", "Our DFT code, HSE06 single point (12 atoms, 72 k-points): 8 s on 16 vCPUs (AMD EPYC).", "Our DFT code, r²SCAN single point with band energies (12 atoms, 250 k-points, bands at 4 k-points): 6 s on 4 vCPUs (AMD EPYC).", "Our DFT code, r²SCAN DFPT Γ-point phonons, permittivity and Born charges with their ground state (12 atoms, 108 k-points, further k-points of its own for the field's response): 8 s on 16 vCPUs (AMD EPYC).", "pydefect, finite-size charge corrections, 27 runs: 2 to 3 s each on 4 vCPUs, summing to 62 s.", "Its runs, timed or not, include those on the perfect crystal, and the semilocal search for the defect's structures."]}}